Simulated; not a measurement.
{"formula": "TiFeSi2", "space_group": "Pbam", "property": "magnetic moments under pressure", "method": {"name": "r²SCAN, from cells of slightly less and more volume with the shape and atoms relaxed, at 0 K", "program": "dft", "known_error": "In our tests of r²SCAN on three strongly magnetic metals, the net moment's fall with pressure was within 12% of the measured one in two of them, but three times too small in YFe₂, and in 29 crystals whose d ln m/d ln V was 1 or more, another meta-GGA found no magnetic order in half, and typically differed by a factor of two in the rest."}, "notes": ["The remaining notes are on the crystal's structure and ground state.", "r²SCAN can give a metal moments that are too large, or that the real one lacks, and can choose the wrong order."], "structure": {"cell": {"a": 8.588, "b": 9.379, "c": 7.628}, "sites": [["Ti", "4g", 0.1704, 0.1796, 0], ["Ti", "8i", 0.1709, 0.4554, 0.2378], ["Fe", "4e", 0, 0, 0.2451], ["Fe", "8i", 0.0859, 0.7496, 0.2492], ["Si", "4g", 0.0372, 0.6211, 0], ["Si", "4g", 0.1276, 0.8969, 0], ["Si", "4h", 0.0369, 0.6241, 0.5], ["Si", "4h", 0.1254, 0.9049, 0.5], ["Si", "8i", 0.1671, 0.1835, 0.3465]], "relaxed_in": "r²SCAN", "starting_structure": "a measured one from the Crystallography Open Database"}, "values": {"log_moment_slope_with_log_volume": 3.43, "hydrostatic_bulk_modulus_GPa": 166}, "ground_state": {"method": "r²SCAN", "program": "dft", "energy_above_hull_meV_per_atom": 0, "magnetic_order": "antiferromagnetic"}, "notes_on_the_results": {"notes": ["With 2% less and more volume (steps of 0.02 in ln V), and the shape and atoms relaxed, in the same magnetic order, the pressure changes by +3.52 and −3.13 GPa, which is a bulk modulus of 166 GPa. Each 1% of volume changes a by 0.39%, b by 0.32% and c by 0.29%.", "The integral of the spin density's size, which is 0.48 μB per atom, changes by −6.39% when squeezed and by +7.31% when stretched, so d ln m/d ln V is 3.43."]}, "run_times": {"this_property": ["r²SCAN relaxation in a fixed cell, 6 runs (48 atoms, 160 k-points, spin-polarised): from 3.2 min (3 steps) to 8.9 min (2 steps) on 16 vCPUs, summing to 30 min."]}}